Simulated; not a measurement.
{"formula": "Ca3SiO", "space_group": "Imma", "property": "point defect", "of": {"defect": "V on Ca's site", "site": ["Ca", "8g", 0.25, 0.5184, 0.25]}, "method": {"name": "HSE06 supercell at one k-point, with the atoms held where r²SCAN left them after a search in PBEsol, and corrected for its size", "program": "VASP 6.6.1, with our DFT code for the band gap and the permittivities, and pydefect 0.10.1 for the correction", "known_error": "Twelve levels of V to Ni in five semiconductors, none an oxide or halide, lay 0.2 eV too near the valence band on average and up to 0.75."}, "notes": ["Where V has a partly filled d or f shell, its levels are less sure, since its structures and spins are r²SCAN's, and a hybrid too can misplace such a shell.", "The remaining notes are on the crystal's structure and ground state.", "A measured crystal that otherwise matches it is reported with a distortion to a lower symmetry, which the calculated one lacks."], "caution": "Some of these results are doubtful; see the notes after them.", "values": {"host_band_gap_eV": 0.59, "stable_charges": [0], "transition_levels": []}, "structure": {"cell": {"a": 6.636, "b": 9.387, "c": 6.659}, "sites": [["Ca", "4e", 0, 0.25, 0.0361], ["Ca", "8g", 0.25, 0.5184, 0.25], ["Si", "4e", 0, 0.25, 0.501], ["O", "4a", 0, 0, 0]], "relaxed_in": "r²SCAN", "starting_structure": "a calculated one from the Materials Project"}, "ground_state": {"method": "r²SCAN", "program": "our DFT code", "energy_above_hull_meV_per_atom": 0, "magnetic_order": "none"}, "notes_on_the_results": {"notes": ["Charges from +3 to −1 were calculated, in a supercell of 60 atoms whose images lie 11.5 Å apart. There, at one mean-value k-point, away from Γ, VASP relaxed 25 defect structures with PBEsol, and then, with r²SCAN, the best at each charge that the defect held. A relaxation stops, often at its first step in the second functional, once it is predicted to gain under 4 meV more in the first or 8 meV in the second, and that gain is counted. One that runs out of steps may have up to 50 meV left. The size correction (after Kumagai and Oba) uses a static permittivity of 28 to 32 by axis, from our DFT code's perturbation theory with r²SCAN. That functional gives this crystal a direct gap of only 0.30 eV, so the permittivity is a rough one, from a coarse k-mesh that avoids the points of high symmetry. Of two sites it is on the one that is lowest at a charge of +3, by 0.02 eV in PBEsol. Its other charges were started only there, and on another site its levels may differ.", "VASP then ran HSE06 on two of the defect's structures and on the perfect cell, with the atoms held. Those are the states that were stable in r²SCAN or might become so, and the hybrid hasn't tested any other charge. The valence-band top is the perfect cell's highest level, moved by r²SCAN's step from its k-point to the true top, and the gap of 0.6 eV is HSE06's by our DFT code.", "The defect is neutral at every Fermi level, with no level found in the gap. No positive state was found to be stable in the gap. No negative state was found to be stable in the gap (though the crossing (0/−1) lies only 0.43 eV inside the conduction band).", "Counting from the valence-band top, the study from r²SCAN's energies, in the same gap, has no level in the gap.", "At a charge of 0, with three unpaired electrons and 95% of the atoms' spin on one V, it has 2 O at 2.23 Å and 2 Si at 3.06 to 3.12 Å, where Ca had 2 O at 2.36 Å and 2 Si at 3.20 Å.", "Places off the site weren't searched at a charge of +3, and so small an ion may lie lower at one. Only the nearest neighbours are listed, so longer bonds may be left out.", "The remaining notes are on the crystal's structure and ground state.", "In r²SCAN, a gap as narrow as this crystal's is often half the real one, or less."]}, "run_times": {"this_property": ["Our DFT code, r²SCAN single point (10 atoms, 48 k-points): 4 s on 4 vCPUs (AMD EPYC).", "Our DFT code, HSE06 single point (10 atoms, 4×4×4 k-mesh): 19 s on 16 vCPUs (AMD EPYC).", "Our DFT code, r²SCAN single point with band energies (10 atoms, 108 k-points, bands at 4 k-points): 10 s on 4 vCPUs (AMD EPYC).", "Our DFT code, r²SCAN DFPT permittivity and Born charges with their ground state (10 atoms, 48 k-points): 64 s on 16 vCPUs (AMD EPYC).", "Our DFT code, r²SCAN DFPT Γ-point phonons with their ground state (10 atoms, 48 k-points): 5.3 min on 16 vCPUs (AMD EPYC).", "pydefect, finite-size charge corrections, 26 runs: 1 to 3 s each on 4 vCPUs (AMD EPYC), summing to 57 s.", "Its runs, timed or not, include those on the perfect crystal, and the semilocal search for the defect's structures."]}}